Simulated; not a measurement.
{"formula": "CaPt2Au3", "space_group": "P6/mmm", "property": "orbital make-up of the electronic states", "method": {"name": "r²SCAN, with Löwdin's projections of the states", "program": "our DFT code", "known_error": "In our tests on 61 crystals, our DFT code and VASP agreed within 0.05 eV on a centre and 1 point on a share nine times in ten, but another choice of orbitals often changes a share by 10 to 60% of itself, and typically moves a centre by 0.1 eV, or by 0.3 for an early metal's d and 0.7 for a metal's p."}, "notes": ["Our DFT code projects the states on free atoms' orbitals, made orthogonal by Löwdin's method, and our own script averages over energy, so counts and shares are approximate.", "A shell's centre is the mean energy of the middle 80% of its filled states, over all its element's atoms, and its marks are the means around their 10% and 90% points. Its count includes its share of the bonds, so a formally empty shell has one too.", "Energies are from the Fermi level, and states are counted down to −12 eV. A shell may have gaps between its marks, so its centre is a mean and needn't be a level. Weight in a distant band can pull a mark far out, and the centre too.", "Densities of states are of both spins, and are converged to about 5%, except beside narrow peaks and in dips. Those at the Fermi level are averaged over about 0.1 eV, so beside a steep edge they take in its tail.", "The empty d shell of Ca is projected on for the shares, and not for the counts.", "The d shell of Ca is wide enough to take in part of the neighbours' states, so its weight at the Fermi level can be too high.", "These states are calculated without spin–orbit coupling, which would split Au 5d and Pt 5d."], "caution": "Some of these results are doubtful; see the notes after them.", "structure": {"cell": {"a": 5.472, "c": 4.537}, "sites": [["Ca", "1a", 0, 0, 0], ["Pt", "2c", "1/3", "2/3", 0], ["Au", "3g", 0.5, 0, 0.5]], "relaxed_in": "r²SCAN", "starting_structure": "a calculated one from the Alexandria database"}, "values": {"filled_shells": {"Pt 5d": {"electrons_per_atom": 9.3, "centre_eV": -2.29, "lower_mark_eV": -5.1, "upper_mark_eV": -0.8}, "Au 5d": {"electrons_per_atom": 9.7, "centre_eV": -4.44, "lower_mark_eV": -6.2, "upper_mark_eV": -1.9}}, "states_at_the_fermi_level_per_eV_per_atom": 0.31, "mean_states_per_eV_per_atom_in_ranges_from_the_fermi_level": {"−1.5 to 0 eV": 1.13, "−0.3 to 0 eV": 0.51, "0 to 0.3 eV": 0.27, "0 to 1.5 eV": 0.29}, "shares_at_the_fermi_level_percent": {"Pt 5d": 34, "Au 5d": 17, "Ca 3d": 7, "the rest": 42}, "states_at_the_fermi_level_per_eV_per_atom_of_its_element": {"Ca 3d": 0.13, "Pt 5d": 0.32, "Au 5d": 0.1}}, "ground_state": {"method": "r²SCAN", "program": "our DFT code", "energy_above_hull_meV_per_atom": 79, "magnetic_order": "none"}, "notes_on_the_results": {"notes": ["Within 1.5 eV of the Fermi level the density of states, per eV and atom and averaged over about 0.1 eV, is highest (2.39) at −1.40 eV. It stays above half of that from −1.68 to −1.12 eV, which reaches beyond those 1.5 eV. Within 1.5 eV of the Fermi level it is lowest (0.22) at +0.50 eV.", "The rest of the states lies in shells that aren't named, such as most elements' outer s, or in no orbital, as between the atoms. At the Fermi level it is so large that the named shells are a poor description. Most metals' empty p shells aren't projected on, so their neighbours' counts and shares take in part of that weight."]}, "run_times": {"this_property": ["Our DFT code, r²SCAN single point with density of states, 2 runs (6 atoms, 8×8×8 k-mesh, 2,940-point k-mesh for the density of states): 46 to 57 s each on 4 vCPUs (Intel Xeon).", "Of these, the runs added for the analysis of the shells (methods run: r²SCAN) used 3.1 vCPU-minutes.", "Of these, the runs added for the analysis of the Fermi level (methods run: r²SCAN) used 3.8 vCPU-minutes.", "A calculation may also rest on runs that weren't added for it."]}}